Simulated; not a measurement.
{"formula": "Rb6MnS4", "space_group": "P6_3mc", "property": "refractive index and optical absorption", "method": {"name": "r²SCAN+rVV10 by independent particles, moved to HSE06's gap, without excitons, local fields, phonons or spin–orbit coupling", "program": "dft", "known_error": "We have no test on magnets, and in our tests on 54 other crystals with direct gaps over 1.2 eV, it missed the refractive index measured below the gap by 3% on average."}, "notes": ["In a magnet one shift for all transitions is crude, and those within an ion's own shell, which colour many such crystals, are missing.", "The onsets share the error of HSE06's gap. In our tests on eight chalcogenides of divalent manganese, HSE06 missed the measured gap by 0.3 eV on average, and was about 1 eV too narrow in the one oxide.", "The remaining notes are on the crystal's structure and ground state.", "Without a U, the gap in r²SCAN+rVV10 of a compound with moments on an open d shell can be several times too narrow.", "r²SCAN+rVV10 can choose the wrong magnetic order, or give one to a crystal that really has none."], "caution": "Some of these results are doubtful; see the notes after them.", "structure": {"cell": {"a": 10.182, "c": 7.917}, "sites": [["Rb", "6c", 0.1466, 0.8534, 0], ["Rb", "6c", 0.471, 0.529, 0.3169], ["Mn", "2b", "1/3", "2/3", 0.7034], ["S", "2b", "1/3", "2/3", 0.0146], ["S", "6c", 0.1999, 0.8001, 0.6077]], "relaxed_in": "r²SCAN+rVV10", "starting_structure": "a guess, made by putting other elements into another crystal's structure, and relaxing or resizing it with learned potentials"}, "values": {"refractive_index_at_long_wavelengths": 1.88, "electronic_permittivity": 3.55, "refractive_index_at_589_nm": 1.98, "refractive_index_at_589_nm_by_polarisation": {"across c": 1.99, "along c": 1.97}, "birefringence_at_long_wavelengths": 0.01, "birefringence_at_589_nm": 0.026, "abbe_number": null, "onset_of_direct_absorption_at_1_per_μm_eV": 2.57, "onset_above_band_gap_eV": 0.1, "onset_of_direct_absorption_at_10_per_μm_eV": 4.11, "direct_absorption_at_589_nm_per_μm": 0, "efficiency_of_an_ideal_solar_cell_0.5_μm_thick_by_direct_absorption_percent": 11.1}, "ground_state": {"method": "r²SCAN+rVV10", "program": "dft", "energy_above_hull_meV_per_atom": 0, "magnetic_order": "antiferromagnetic"}, "notes_on_the_results": {"notes": ["Every transition is moved up by 0.88 eV, which makes the least direct gap 2.49 eV, as in HSE06. That is also its band gap, to within 0.02 eV.", "The transition across r²SCAN+rVV10's least direct gap is weak: its Kane energy 2|p|²/m is 0.31 eV, as a mean over polarisations (0.00 across c and 0.94 along c). The first transition at that point whose mean Kane energy is 1 eV or more lies 1.58 eV higher.", "Some polarisation reaches 1 per μm at 2.51 eV, and at 2.59 eV all of them do, a spread of 0.09 eV. By axis, it is first reached at 2.59 eV across c and 2.51 eV along c.", "Up to 9 eV, the mean ε₂, smoothed by 0.1 eV, has peaks of 0.91 at 3.1 eV, 3.3 at 5.1 eV and 4.2 at 7.2 eV.", "The mean index rises by 0.1584 from 656 to 486 nm, for an Abbe number of 6.2, which doesn't count, since the crystal absorbs at or near those wavelengths.", "Sunlight (AM1.5G) offers 6.6 mA/cm² above the band gap of 2.47 eV, of which a film 500 nm thick on a mirror, with no reflection at its front, absorbs 5.5. With only the radiative loss of a perfect absorber with that gap, a film's efficiency would be 11.1%.", "The order of its spins splits polarisations that the given structure makes alike, so the spread of the onsets is unsure, and the birefringence may owe something to that order.", "The remaining notes are on the crystal's structure and ground state.", "The spins lie 7.1 Å or more apart and hardly couple, so they would be paramagnetic at all but the lowest temperatures."]}, "run_times": {"this_property": ["HSE06 single point with band energies (44 atoms, 4 k-points, bands at 7 k-points, spin-polarised): 6.9 min on 32 vCPUs (Intel Xeon).", "r²SCAN+rVV10 single point with independent-particle optics (44 atoms, 40 k-points, 450 bands, k·p interpolation between the k-points, spin-polarised): 9.0 min on 16 vCPUs (Intel Xeon).", "r²SCAN+rVV10 single point with independent-particle optics (44 atoms, 40 k-points, 1 k-point for the optics, 105 empty bands, spin-polarised): 4.6 min on 16 vCPUs (Intel Xeon).", "Together these used 7.3 vCPU-hours."]}}